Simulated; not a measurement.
{"formula": "Ta7Mo", "space_group": "C2/m", "property": "optical response and colour of a metal", "method": {"name": "r²SCAN", "program": "dft", "known_error": "In our tests on 21 metals, its reflectance near 633 nm missed the measured one by 4 percentage points in the median, but by 19 to 28 in copper, TiN and AuAl₂, and in an earlier test by 38 in VN."}, "notes": ["The spectrum is that of independent particles, without local fields or spin–orbit coupling. The free electrons' damping isn't calculated, but taken as 0.1 eV. The transitions between bands are smeared by 0.1 eV, and their lifetimes, which would smooth peaks and dips, are left out.", "A reflectance is a flat surface's at normal incidence, and the colour is that of its mirror reflection in daylight. They and ε are means over polarisations. The film is free-standing and has that mean ε, and the sunlight is AM1.5G. The sphere is far smaller than the wavelength, and a value for a range is a mean over photon energy. The dip is the lowest clear local minimum from 390 to 750 nm, and its place is only rough.", "The lowest plasmon is taken as the first energy at which ε₁ rises through zero with an ε₂ under 2, or under 5 if that zero is sharp. The strongest peak of energy loss can lie far higher. Over 8 eV ε₁ often grazes zero, so the plasmon can be many eV wide, and another zero could have counted. Its energy hasn't been tested against measurement."], "values": {"unscreened_plasma_energy_of_free_electrons_eV": 6.58, "least_unscreened_plasma_energy_over_polarisations_eV": 5.71, "polarisation_of_plasmon_and_onset": "in the direction in which the crystal conducts best", "lowest_plasmon_eV": 20.45, "interband_onset_eV": null, "reflectance_percent": {"450 nm": 47, "550 nm": 45, "633 nm": 48, "650 nm": 50}, "permittivity_at_633_nm": {"ε1": -1.1, "ε2": 12}, "dip_in_reflectance": {"wavelength_nm": 540, "reflectance_percent": 45}, "interband_ε2": {"0.5 eV": 96, "0.75 eV": 49, "1 eV": 23, "1.25 eV": 14, "1.5 eV": 11, "2 eV": 12, "3 eV": 18, "5 eV": 16}, "plasmonic_quality_−ε1/ε2_at_633_nm": 0.09, "colour_CIELAB": {"L*": 73, "a*": 2, "b*": -2, "C*": 3}, "sunlight_absorbed_by_an_opaque_piece_percent": 34, "daylight_through_a_10_nm_film_percent": 31, "width_of_hyperbolic_range_eV": 0.0, "absorption_of_a_small_sphere_in_water_um2_per_um3": {"400 to 700 nm": 15, "700 to 1350 nm": 5.0}, "mean_interband_ε2_from_800_to_2500_nm": 33}, "structure": {"cell": {"a": 9.842, "b": 4.641, "c": 6.579, "beta": 109.48}, "sites": [["Ta", "2a", 0, 0, 0], ["Ta", "4i", 0.2402, 0, 0.3739], ["Ta", "4i", 0.2457, 0, 0.8694], ["Ta", "4i", 0.4983, 0, 0.256], ["Mo", "2c", 0, 0, 0.5]], "relaxed_in": "r²SCAN", "starting_structure": "a calculated one from the Alexandria database"}, "ground_state": {"method": "r²SCAN", "program": "dft", "energy_above_hull_meV_per_atom": 16, "magnetic_order": "none"}, "notes_on_the_results": {"notes": ["The DFT code found the electrons' ground state again for the spectrum, with its own PAW datasets, at the structure that an earlier build had relaxed. The spectrum's ε₁ includes, at each photon energy, the part from the empty bands above those that are summed, and from the atoms' cores where their datasets allow that.", "The free electrons' plasma energy is 6.58 eV (7.6 along c, 6.3 along b and 5.7 perpendicular to the bc plane). The plasmon is given for light polarised in the direction in which the crystal conducts best. That polarisation's ε₁ first rises through zero at 1.97 eV, but with an ε₂ of 14 that is too damped to count as a plasmon. The lowest zero that is sharp, or has little loss, is the plasmon at 20.45 eV.", "Up to 8 eV, the mean ε₂ of the transitions between bands has local peaks of 18 at 3.1 eV and 18 at 5.6 eV. For light polarised in the direction in which the crystal conducts best, the ε₂ of the transitions between bands is already over 1 at 0.3 eV, the lowest energy that is looked at, so no onset is given. A clear window, in which it stays under 1 just above the plasmon, is looked for only where the plasmon lies under 5 eV.", "Between 0.5 and 5 eV, a small sphere of it in water absorbs with its most prominent peak at 1.88 eV, where its cross-section for each volume is 17 μm² per μm³ and ε is −3.8 + 11i for the polarisation that absorbs most. By 5 eV that cross-section has risen further, to 29. The sphere's plasmon needs ε₁ near −3.5 and a small ε₂.", "From 3.64 eV to 3.92 eV, ε₁ is negative for one polarisation and positive for another, and that is the widest of several such stretches. But to count as hyperbolic it has to be larger in size than ε₂ in both, and no such range is 0.05 eV wide. Within that stretch it comes nearest at 3.71 eV, where ε is −0.28 + 16i at 50° from a and 0.27 + 15i along b."]}, "run_times": {"this_property": ["r²SCAN single point with independent-particle optics (8 atoms, 450 k-points, 86 empty bands, k·p interpolation between the k-points): 62 s on 16 vCPUs (Intel Xeon)."]}}